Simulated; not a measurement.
{"pair": "O–F", "atomic_numbers": [8, 9], "series": ["Short-range repulsion between O and another atom", "Short-range repulsion between F and another atom"], "about": "The energy of two neutral atoms as they're pushed together, over that of the separate atoms in the same method. It sets how an ion scatters and slows in plasma etching, sputtering and implantation. Each value is that of the lowest electronic state found with the nuclei at rest. A real collision can be too fast to stay in that state, and can eject electrons, and in a solid the neighbours change the last few eV.", "method": "All-electron calculations in PySCF, spin-unrestricted, with scalar relativity (spin-free X2C), Gaussian nuclei, density fitting and no spin–orbit coupling. The basis is Dyall's uncontracted all-electron triple-zeta one, to which we added even-tempered diffuse functions, and d and f functions in its gaps. It has no counterpoise correction. Of the functionals, r²SCAN is the main one, and only ωB97M-V has a term for dispersion.", "search": "At each distance r²SCAN searched the spins and the numbers of filled σ, π, δ and φ orbitals, in the like double-zeta basis, with real orbitals and the symmetry C2v. It moved one electron at a time, tried the neighbouring distances' configurations and orbitals, and tried opposite spins on the two atoms. The other methods ranked up to twelve of its configurations within 2 eV of its lowest, in that basis. Its own lowest few and each of theirs were then run in the triple-zeta basis, where each method gives its lowest. They all start from r²SCAN's orbitals, so they can miss a state that it puts higher or lacks, as where Hartree–Fock would part the two spins further, or slide into another of the same symmetry. No solution's stability was tested, so one may be a saddle point, and too high. For each free atom, up to eight within 2 eV were run in every method. A d-block atom was also run from every high-spin filling of its s and d orbitals, and of their hybrids. Under about 100 eV, Hartree–Fock then made a like search of its own for the pair, and gives the lower of its two results. MP2 and CCSD(T) weren't run on that search's states.", "correlated_methods": "CCSD(T) is unrestricted MP2 in the triple-zeta basis, plus the difference between CCSD(T) and MP2 in the double-zeta one, without its highest empty orbitals. For the pair it's the lowest over the configurations that are lowest in r²SCAN, ωB97M-V or MP2. A run with an amplitude over 0.6 has broken down, and isn't counted, for the pair or for an atom. CCSD(T) also needs the same Hartree–Fock determinant in both bases. So under 100 eV it isn't given where a jump in the difference between their MP2 correlation energies suggests otherwise, as at about 0.2% of points. MP2 and CCSD(T) correlate all 17 electrons.", "formulas": "ZBL, Kr–C and Molière aren't calculations of this pair. They're the general screened Coulomb formulas that simulators of sputtering and implantation use, with the last two on Firsov's screening length, as in SDTrimSP's manual (Mutzke et al., report IPP 2019-02).", "numerical_checks": "A sample of 89 pairs was searched again, about twice as widely. Atoms with open d shells are the hardest to search, and there is one such atom in 39 of those pairs, and two in 14. Of the sample's 1845 distances, the second search was over 0.05 eV lower at 5 (at worst by 0.08 eV, for Mg–La at 2.2 Å, or 4% of its energy of 2.11 eV), and the first at 4 (at worst by 0.12 eV, for Br–Zr at 2 Å, or 7.1% of its energy of -1.67 eV). At 24 test geometries of 12 pairs, a much finer grid, exact integrals on the same density, and dropping fewer nearly dependent functions each moved r²SCAN's repulsion by at most 0.004 eV, and at most 0.7%.", "lab_check": "This sort of pair hasn't been checked against measurements, which we have only for pairs of noble gases. Pairs of noble gases missed our check against 26 curves of 14 pairs, which were fitted to the scattering of fast beams between 1954 and 1974, and mostly come from one review (Leonas, Sov. Phys. Usp. 15, 266 (1973)). At the middles of those curves, from 0.4 to 78 eV, r²SCAN's closest approach is off by a mean 5.4% (the mark was 5%, the signed mean is +3.7% and the worst 13%), CCSD(T)'s by 5.4% and the ZBL formula's by 9.7%. In its changes between pairs, of a mean 0.61 Å, r²SCAN is off by 21% (the mark was a third), with the right sign in 219 of the 222 over 0.1 Å.", "doubts": ["Some of these results are doubtful; see the notes after them."], "free_atoms_in_r²SCAN": {"O": {"spin": 2, "highest_filled_level_eV": -7.9}, "F": {"spin": 1, "highest_filled_level_eV": -10.77}}, "energies_eV": [{"distance_Å": 0.07, "r²SCAN": 9408.6, "LDA": 9405.0, "PBE0": 9409.9, "ωB97M-V": 9411.5, "Hartree–Fock": 9413.9, "MP2": 9410.9, "CCSD(T)": 9411.2, "ZBL": 9115.0, "Kr–C": 9591.4, "Molière": 9122.5}, {"distance_Å": 0.1, "r²SCAN": 5602.2, "LDA": 5597.1, "PBE0": 5602.9, "ωB97M-V": 5604.6, "Hartree–Fock": 5606.8, "MP2": 5603.9, "CCSD(T)": 5604.1, "ZBL": 5386.4, "Kr–C": 5719.6, "Molière": 5453.1}, {"distance_Å": 0.125, "r²SCAN": 3926.3, "LDA": 3920.9, "PBE0": 3926.4, "ωB97M-V": 3927.9, "Hartree–Fock": 3929.5, "MP2": 3926.9, "CCSD(T)": 3927.1, "ZBL": 3781.7, "Kr–C": 4042.4, "Molière": 3862.1}, {"distance_Å": 0.15, "r²SCAN": 2879.6, "LDA": 2874.2, "PBE0": 2879.4, "ωB97M-V": 2880.7, "Hartree–Fock": 2881.8, "MP2": 2879.5, "CCSD(T)": 2879.7, "ZBL": 2785.5, "Kr–C": 2998.5, "Molière": 2869.1}, {"distance_Å": 0.2, "r²SCAN": 1715.5, "LDA": 1709.9, "PBE0": 1714.8, "ωB97M-V": 1716.0, "Hartree–Fock": 1716.7, "MP2": 1714.7, "CCSD(T)": 1714.7, "ZBL": 1657.7, "Kr–C": 1815.0, "Molière": 1741.1}, {"distance_Å": 0.25, "r²SCAN": 1126.3, "LDA": 1121.1, "PBE0": 1125.9, "ωB97M-V": 1127.2, "Hartree–Fock": 1128.2, "MP2": 1126.7, "CCSD(T)": 1127.0, "ZBL": 1068.5, "Kr–C": 1194.1, "Molière": 1151.0}, {"distance_Å": 0.3, "r²SCAN": 770.3, "LDA": 765.7, "PBE0": 769.8, "ωB97M-V": 771.1, "Hartree–Fock": 771.8, "MP2": 770.6, "CCSD(T)": 771.1, "ZBL": 725.9, "Kr–C": 829.6, "Molière": 807.1}, {"distance_Å": 0.35, "r²SCAN": 534.4, "LDA": 530.6, "PBE0": 534.0, "ωB97M-V": 535.2, "Hartree–Fock": 535.3, "MP2": 534.6, "CCSD(T)": 535.0, "ZBL": 512.4, "Kr–C": 599.0, "Molière": 591.1}, {"distance_Å": 0.4, "r²SCAN": 374.1, "LDA": 370.8, "PBE0": 373.7, "ωB97M-V": 374.7, "Hartree–Fock": 374.6, "MP2": 374.2, "CCSD(T)": 374.5, "ZBL": 372.5, "Kr–C": 444.9, "Molière": 447.4}, {"distance_Å": 0.45, "r²SCAN": 263.9, "LDA": 260.9, "PBE0": 263.8, "ωB97M-V": 264.5, "Hartree–Fock": 265.3, "MP2": 264.8, "CCSD(T)": 264.9, "ZBL": 277.4, "Kr–C": 337.8, "Molière": 347.4}, {"distance_Å": 0.5, "r²SCAN": 186.9, "LDA": 183.9, "PBE0": 186.7, "ωB97M-V": 187.4, "Hartree–Fock": 189.0, "MP2": 187.6, "CCSD(T)": 188.0, "ZBL": 210.7, "Kr–C": 261.1, "Molière": 275.3}, {"distance_Å": 0.6, "r²SCAN": 94.54, "LDA": 91.98, "PBE0": 94.27, "ωB97M-V": 94.91, "Hartree–Fock": 96.09, "MP2": 94.9, "CCSD(T)": 95.31, "ZBL": 127.5, "Kr–C": 162.7, "Molière": 180.8}, {"distance_Å": 0.7, "r²SCAN": 47.88, "LDA": 45.22, "PBE0": 47.63, "ωB97M-V": 48.01, "Hartree–Fock": 49.9, "MP2": 48.04, "CCSD(T)": 48.49, "ZBL": 81.07, "Kr–C": 105.9, "Molière": 123.8}, {"distance_Å": 0.8, "r²SCAN": 22.9, "LDA": 20.5, "PBE0": 22.64, "ωB97M-V": 22.95, "Hartree–Fock": 25.37, "MP2": 22.95, "CCSD(T)": 23.35, "ZBL": 53.53, "Kr–C": 71.35, "Molière": 87.26}, {"distance_Å": 0.9, "r²SCAN": 9.794, "LDA": 7.6, "PBE0": 9.583, "ωB97M-V": 9.818, "Hartree–Fock": 12.27, "MP2": 9.832, "CCSD(T)": 10.19, "ZBL": 36.39, "Kr–C": 49.4, "Molière": 62.72}, {"distance_Å": 1.0, "r²SCAN": 3.01, "LDA": 0.986, "PBE0": 2.882, "ωB97M-V": 3.038, "Hartree–Fock": 5.603, "MP2": 3.089, "CCSD(T)": 3.405, "ZBL": 25.32, "Kr–C": 34.99, "Molière": 45.76}, {"distance_Å": 1.1, "r²SCAN": -0.38, "LDA": -2.269, "PBE0": -0.414, "ωB97M-V": -0.328, "Hartree–Fock": 2.387, "MP2": -0.235, "CCSD(T)": 0.028, "ZBL": 17.96, "Kr–C": 25.26, "Molière": 33.76}, {"distance_Å": 1.2, "r²SCAN": -1.937, "LDA": -3.721, "PBE0": -1.874, "ωB97M-V": -1.846, "Hartree–Fock": 1.019, "MP2": -1.72, "CCSD(T)": -1.517, "ZBL": 12.94, "Kr–C": 18.52, "Molière": 25.13}], "closest_approach": {"about": "The turning point of a head-on collision with that energy in the centre-of-mass frame, by interpolating each method's energies.", "values": [{"energy_eV": 1, "distance_Å": {"r²SCAN": 1.05, "LDA": 1.0, "PBE0": 1.047, "ωB97M-V": 1.051, "MP2": 1.053, "CCSD(T)": 1.063, "ZBL": 2.141, "Kr–C": 2.318, "Molière": 2.417}, "formulas'_errors_in_%_of_r²SCAN's_distance": {"ZBL": 103.9, "Kr–C": 120.8, "Molière": 130.2}, "of_the_methods_but_Hartree–Fock": {"spread_in_%_of_r²SCAN's_distance": 6.0, "against_ZBL": "all stop the atoms closer together"}}, {"energy_eV": 3, "distance_Å": {"r²SCAN": 1.0, "LDA": 0.961, "PBE0": 0.997, "ωB97M-V": 1.001, "Hartree–Fock": 1.073, "MP2": 1.002, "CCSD(T)": 1.009, "ZBL": 1.701, "Kr–C": 1.868, "Molière": 1.982}, "formulas'_errors_in_%_of_r²SCAN's_distance": {"ZBL": 70.0, "Kr–C": 86.7, "Molière": 98.2}, "of_the_methods_but_Hartree–Fock": {"spread_in_%_of_r²SCAN's_distance": 4.7, "against_ZBL": "all stop the atoms closer together"}}, {"energy_eV": 10, "distance_Å": {"r²SCAN": 0.898, "LDA": 0.876, "PBE0": 0.896, "ωB97M-V": 0.898, "Hartree–Fock": 0.927, "MP2": 0.898, "CCSD(T)": 0.902, "ZBL": 1.282, "Kr–C": 1.412, "Molière": 1.528}, "formulas'_errors_in_%_of_r²SCAN's_distance": {"ZBL": 42.8, "Kr–C": 57.2, "Molière": 70.1}, "of_the_methods_but_Hartree–Fock": {"spread_in_%_of_r²SCAN's_distance": 3.0, "against_ZBL": "all stop the atoms closer together"}}, {"energy_eV": 30, "distance_Å": {"r²SCAN": 0.765, "LDA": 0.754, "PBE0": 0.763, "ωB97M-V": 0.765, "Hartree–Fock": 0.776, "MP2": 0.765, "CCSD(T)": 0.767, "ZBL": 0.953, "Kr–C": 1.047, "Molière": 1.14}, "formulas'_errors_in_%_of_r²SCAN's_distance": {"ZBL": 24.6, "Kr–C": 36.9, "Molière": 49.1}, "of_the_methods_but_Hartree–Fock": {"spread_in_%_of_r²SCAN's_distance": 1.7, "against_ZBL": "all stop the atoms closer together"}}, {"energy_eV": 100, "distance_Å": {"r²SCAN": 0.592, "LDA": 0.588, "PBE0": 0.591, "ωB97M-V": 0.592, "Hartree–Fock": 0.594, "MP2": 0.592, "CCSD(T)": 0.593, "ZBL": 0.652, "Kr–C": 0.714, "Molière": 0.76}, "formulas'_errors_in_%_of_r²SCAN's_distance": {"ZBL": 10.3, "Kr–C": 20.7, "Molière": 28.5}, "of_the_methods_but_Hartree–Fock": {"spread_in_%_of_r²SCAN's_distance": 0.8, "against_ZBL": "all stop the atoms closer together"}}, {"energy_eV": 300, "distance_Å": {"r²SCAN": 0.4315, "LDA": 0.4301, "PBE0": 0.4315, "ωB97M-V": 0.4318, "Hartree–Fock": 0.4321, "MP2": 0.4319, "CCSD(T)": 0.4319, "ZBL": 0.4364, "Kr–C": 0.4727, "Molière": 0.4811}, "formulas'_errors_in_%_of_r²SCAN's_distance": {"ZBL": 1.1, "Kr–C": 9.5, "Molière": 11.5}, "of_the_methods_but_Hartree–Fock": {"spread_in_%_of_r²SCAN's_distance": 0.4, "against_ZBL": "all stop the atoms closer together"}}, {"energy_eV": 1000, "distance_Å": {"r²SCAN": 0.2653, "LDA": 0.2646, "PBE0": 0.2652, "ωB97M-V": 0.2654, "Hartree–Fock": 0.2655, "MP2": 0.2653, "CCSD(T)": 0.2654, "ZBL": 0.2582, "Kr–C": 0.2736, "Molière": 0.269}, "formulas'_errors_in_%_of_r²SCAN's_distance": {"ZBL": -2.7, "Kr–C": 3.1, "Molière": 1.4}, "of_the_methods_but_Hartree–Fock": {"spread_in_%_of_r²SCAN's_distance": 0.3, "against_ZBL": "all stop the atoms farther apart"}}, {"energy_eV": 3000, "distance_Å": {"r²SCAN": 0.1465, "LDA": 0.1464, "PBE0": 0.1465, "ωB97M-V": 0.1465, "Hartree–Fock": 0.1466, "MP2": 0.1465, "CCSD(T)": 0.1465, "ZBL": 0.1436, "Kr–C": 0.15, "Molière": 0.146}, "formulas'_errors_in_%_of_r²SCAN's_distance": {"ZBL": -2.0, "Kr–C": 2.4, "Molière": -0.3}, "of_the_methods_but_Hartree–Fock": {"spread_in_%_of_r²SCAN's_distance": 0.1, "against_ZBL": "all stop the atoms farther apart"}}]}, "momentum_transfer_cross_section": {"about": "The classical scattering integral of 1 − cos θ over the impact area, at that energy in the centre-of-mass frame, by our own quadrature. A calculated curve counts only where it's positive, so the pair's attraction is left out. The nuclear stopping is the energy that the moving atom loses to one at rest, integrated over the impact area, and so is that area times half its loss in a head-on collision. It's for the elements' mean masses, and leaves out electronic stopping.", "values": [{"energy_eV": 100, "area_Å²": {"r²SCAN": 1.32, "LDA": 1.3, "PBE0": 1.32, "ωB97M-V": 1.32, "MP2": 1.32, "CCSD(T)": 1.33, "ZBL": 1.73, "Kr–C": 2.08, "Molière": 2.42}, "formulas'_errors_in_%_of_r²SCAN's_area": {"ZBL": 30.6, "Kr–C": 57.2, "Molière": 83.3}, "nuclear_stopping": {"O on F": {"energy_in_the_laboratory_eV": 184, "eV_Å²": {"r²SCAN": 121.0, "ZBL": 158.0}}, "F on O": {"energy_in_the_laboratory_eV": 219, "eV_Å²": {"r²SCAN": 144.0, "ZBL": 187.0}}}}, {"energy_eV": 300, "area_Å²": {"r²SCAN": 0.748, "LDA": 0.743, "PBE0": 0.748, "ωB97M-V": 0.75, "MP2": 0.75, "CCSD(T)": 0.751, "ZBL": 0.814, "Kr–C": 0.967, "Molière": 1.05}, "formulas'_errors_in_%_of_r²SCAN's_area": {"ZBL": 8.8, "Kr–C": 29.2, "Molière": 40.6}, "nuclear_stopping": {"O on F": {"energy_in_the_laboratory_eV": 553, "eV_Å²": {"r²SCAN": 205.0, "ZBL": 223.0}}, "F on O": {"energy_in_the_laboratory_eV": 656, "eV_Å²": {"r²SCAN": 244.0, "ZBL": 265.0}}}}, {"energy_eV": 1000, "area_Å²": {"r²SCAN": 0.324, "LDA": 0.322, "PBE0": 0.323, "ωB97M-V": 0.324, "MP2": 0.324, "CCSD(T)": 0.324, "ZBL": 0.31, "Kr–C": 0.357, "Molière": 0.356}, "formulas'_errors_in_%_of_r²SCAN's_area": {"ZBL": -4.0, "Kr–C": 10.2, "Molière": 10.1}, "nuclear_stopping": {"O on F": {"energy_in_the_laboratory_eV": 1842, "eV_Å²": {"r²SCAN": 296.0, "ZBL": 284.0}}, "F on O": {"energy_in_the_laboratory_eV": 2187, "eV_Å²": {"r²SCAN": 351.0, "ZBL": 337.0}}}}, {"energy_eV": 3000, "area_Å²": {"r²SCAN": 0.114, "LDA": 0.113, "PBE0": 0.114, "ωB97M-V": 0.114, "MP2": 0.114, "CCSD(T)": 0.114, "ZBL": 0.108, "Kr–C": 0.12, "Molière": 0.116}, "formulas'_errors_in_%_of_r²SCAN's_area": {"ZBL": -4.7, "Kr–C": 5.8, "Molière": 1.7}, "nuclear_stopping": {"O on F": {"energy_in_the_laboratory_eV": 5526, "eV_Å²": {"r²SCAN": 312.0, "ZBL": 297.0}}, "F on O": {"energy_in_the_laboratory_eV": 6562, "eV_Å²": {"r²SCAN": 370.0, "ZBL": 353.0}}}}]}, "electronic_states": {"about": "In r²SCAN. The screening is the energy as a share of the bare nuclei's repulsion. The spin is the excess of electrons with one spin over those with the other, or 2S. Where S² is well over S(S + 1), the determinant mixes several spin states, and its spin needn't be the true ground state's. Other methods' spins are given where their lowest configuration's differs. A dipole is positive if the second atom's end is. The next configuration's energy is over the lowest's, and is given only where one that was run lies within 1 eV. It has to differ in its numbers of σ, π, δ or φ electrons, or of doubly filled orbitals.", "values": [{"distance_Å": 0.07, "screening": 0.635, "electrons": "10 σ, 7 π", "spin": 1, "S²": 0.76, "highest_filled_level_eV": -7.65, "dipole_D": -0.14, "starts_tried": 4}, {"distance_Å": 0.1, "screening": 0.54, "electrons": "10 σ, 7 π", "spin": 1, "S²": 0.76, "highest_filled_level_eV": -7.31, "dipole_D": -0.24, "starts_tried": 5}, {"distance_Å": 0.125, "screening": 0.473, "electrons": "10 σ, 7 π", "spin": 1, "S²": 0.77, "highest_filled_level_eV": -7.21, "dipole_D": -0.31, "starts_tried": 6}, {"distance_Å": 0.15, "screening": 0.417, "electrons": "10 σ, 7 π", "spin": 1, "S²": 0.77, "highest_filled_level_eV": -7.17, "dipole_D": -0.38, "starts_tried": 6}, {"distance_Å": 0.2, "screening": 0.331, "electrons": "10 σ, 7 π", "spin": 1, "S²": 0.82, "highest_filled_level_eV": -7.03, "dipole_D": -0.49, "starts_tried": 7}, {"distance_Å": 0.25, "screening": 0.272, "electrons": "11 σ, 6 π", "spin": 3, "S²": 3.75, "highest_filled_level_eV": -5.83, "dipole_D": -0.42, "starts_tried": 10}, {"distance_Å": 0.3, "screening": 0.223, "electrons": "11 σ, 6 π", "spin": 3, "S²": 3.75, "highest_filled_level_eV": -5.21, "dipole_D": -0.36, "starts_tried": 11}, {"distance_Å": 0.35, "screening": 0.18, "electrons": "11 σ, 6 π", "spin": 3, "S²": 3.75, "highest_filled_level_eV": -4.91, "dipole_D": -0.27, "starts_tried": 12}, {"distance_Å": 0.4, "screening": 0.144, "electrons": "11 σ, 6 π", "spin": 3, "S²": 3.75, "highest_filled_level_eV": -4.63, "dipole_D": 0.38, "next_configuration_eV": 0.81, "starts_tried": 13}, {"distance_Å": 0.45, "screening": 0.115, "electrons": "11 σ, 6 π", "spin": 3, "S²": 3.75, "highest_filled_level_eV": -3.89, "dipole_D": 1.44, "next_configuration_eV": 0.66, "starts_tried": 14}, {"distance_Å": 0.5, "screening": 0.0901, "electrons": "11 σ, 6 π", "spin": 3, "S²": 3.75, "highest_filled_level_eV": -3.38, "dipole_D": 0.65, "starts_tried": 16}, {"distance_Å": 0.6, "screening": 0.0547, "electrons": "11 σ, 6 π", "spin": 3, "S²": 3.75, "highest_filled_level_eV": -2.74, "dipole_D": -1.25, "next_configuration_eV": 0.81, "starts_tried": 13}, {"distance_Å": 0.7, "screening": 0.0323, "electrons": "10 σ, 7 π", "spin": 1, "S²": 0.8, "highest_filled_level_eV": -0.91, "dipole_D": 2.84, "spin_in_other_methods": {"Hartree–Fock": 3}, "next_configuration_eV": 0.64, "starts_tried": 12}, {"distance_Å": 0.8, "screening": 0.0177, "electrons": "10 σ, 7 π", "spin": 1, "S²": 0.75, "highest_filled_level_eV": -1.84, "dipole_D": 1.86, "starts_tried": 11}, {"distance_Å": 0.9, "screening": 0.0085, "electrons": "10 σ, 7 π", "spin": 1, "S²": 0.75, "highest_filled_level_eV": -3.23, "dipole_D": 1.46, "starts_tried": 6}, {"distance_Å": 1.0, "screening": 0.0029, "electrons": "10 σ, 7 π", "spin": 1, "S²": 0.75, "highest_filled_level_eV": -4.54, "dipole_D": 1.16, "starts_tried": 5}, {"distance_Å": 1.1, "screening": -0.000404, "electrons": "10 σ, 7 π", "spin": 1, "S²": 0.75, "highest_filled_level_eV": -5.64, "dipole_D": 0.85, "starts_tried": 5}, {"distance_Å": 1.2, "screening": -0.00224, "electrons": "10 σ, 7 π", "spin": 1, "S²": 0.75, "highest_filled_level_eV": -6.53, "dipole_D": 0.53, "starts_tried": 5}]}, "convergence_with_the_basis": [{"distance_Å": 0.15, "r²SCAN_eV": {"double_zeta": 2887.3, "triple_zeta": 2879.6, "quadruple_zeta": 2879.4}, "triple_over_quadruple_in_%": 0.0}, {"distance_Å": 0.45, "r²SCAN_eV": {"double_zeta": 268.9, "triple_zeta": 263.9, "quadruple_zeta": 263.6}, "triple_over_quadruple_in_%": 0.1}, {"distance_Å": 0.8, "r²SCAN_eV": {"double_zeta": 23.61, "triple_zeta": 22.9, "quadruple_zeta": 22.84}, "triple_over_quadruple_in_%": 0.3}, {"distance_Å": 1.0, "r²SCAN_eV": {"double_zeta": 3.241, "triple_zeta": 3.01, "quadruple_zeta": 2.996}, "triple_over_quadruple_in_%": 0.5}], "against_VASP": {"about": "How close VASP's PAW files can come. These are other runs than those above: r²SCAN without spin and with Fermi smearing of 0.3 eV, for the pair and its atoms, so that both codes treat spin and occupations alike. The values are free energies. VASP had its PBE-made files, a cubic box of 11 Å and the stated cutoff. Its error is against PySCF with all electrons, and includes those of its frozen cores, its overlapping spheres, its cutoff and its box, and that of PySCF's basis. The box's reached 3.5% in tests with Cs, at 3 eV. VASP's error is given as a percentage only where the all-electron repulsion is over 3 eV. A null is a run that didn't converge or finish, as VASP's may not where its spheres overlap far.", "values": [{"distance_Å": 0.5, "all_electrons_eV": 185.2, "VASP_eV": {"O and F at 400 eV": 221.5, "O_h_GW and F_h_GW at 900 eV": 197.0}, "error_in_%": {"O and F at 400 eV": 19.6, "O_h_GW and F_h_GW at 900 eV": 6.4}}, {"distance_Å": 0.6, "all_electrons_eV": 92.81, "VASP_eV": {"O and F at 400 eV": 111.2, "O_h_GW and F_h_GW at 900 eV": 96.03}, "error_in_%": {"O and F at 400 eV": 19.8, "O_h_GW and F_h_GW at 900 eV": 3.5}}, {"distance_Å": 0.7, "all_electrons_eV": 45.5, "VASP_eV": {"O and F at 400 eV": 54.62, "O_h_GW and F_h_GW at 900 eV": 46.09}, "error_in_%": {"O and F at 400 eV": 20.1, "O_h_GW and F_h_GW at 900 eV": 1.3}}, {"distance_Å": 0.8, "all_electrons_eV": 20.64, "VASP_eV": {"O and F at 400 eV": 25.38, "O_h_GW and F_h_GW at 900 eV": 20.78}, "error_in_%": {"O and F at 400 eV": 23.0, "O_h_GW and F_h_GW at 900 eV": 0.7}}, {"distance_Å": 0.9, "all_electrons_eV": 7.561, "VASP_eV": {"O and F at 400 eV": 10.1, "O_h_GW and F_h_GW at 900 eV": 7.638}, "error_in_%": {"O and F at 400 eV": 33.6, "O_h_GW and F_h_GW at 900 eV": 1.0}}, {"distance_Å": 1.0, "all_electrons_eV": 0.807, "VASP_eV": {"O and F at 400 eV": 2.098, "O_h_GW and F_h_GW at 900 eV": 0.856}}, {"distance_Å": 1.1, "all_electrons_eV": -2.556, "VASP_eV": {"O and F at 400 eV": -1.941, "O_h_GW and F_h_GW at 900 eV": -2.523}}, {"distance_Å": 1.2, "all_electrons_eV": -4.087, "VASP_eV": {"O and F at 400 eV": -3.798, "O_h_GW and F_h_GW at 900 eV": -4.064}}, {"distance_Å": 1.3, "all_electrons_eV": -4.614, "VASP_eV": {"O and F at 400 eV": -4.47, "O_h_GW and F_h_GW at 900 eV": -4.6}}, {"distance_Å": 1.4, "all_electrons_eV": -4.589, "VASP_eV": {"O and F at 400 eV": -4.51, "O_h_GW and F_h_GW at 900 eV": -4.58}}, {"distance_Å": 1.5, "all_electrons_eV": -4.262, "VASP_eV": {"O and F at 400 eV": -4.212, "O_h_GW and F_h_GW at 900 eV": -4.255}}, {"distance_Å": 1.6, "all_electrons_eV": -3.783, "VASP_eV": {"O and F at 400 eV": -3.746, "O_h_GW and F_h_GW at 900 eV": -3.776}}]}, "notes_on_the_results": {"doubts": ["At 0.7 Å the outermost electron's level is bound by under 1 eV, if at all, so the basis may hold it too tightly."]}, "run_times": ["a free atom's levels in PySCF, in r²SCAN and then Hartree–Fock, to choose its frozen core, 2 runs (1 atoms): 2 to 3 s each on 16 vCPUs (AMD EPYC).", "all-electron runs of a free atom in PySCF: a search of its configurations in r²SCAN, and then LDA, PBE0, ωB97M-V, Hartree–Fock, MP2 and CCSD(T), 2 runs (1 atoms): 5 s each on 16 vCPUs (AMD EPYC).", "all-electron runs of the pair at each distance in PySCF: a search of its configurations in r²SCAN, and then LDA, PBE0, ωB97M-V, Hartree–Fock, MP2 and CCSD(T) (2 atoms): 629 s on 16 vCPUs (AMD EPYC).", "a search of the pair's configurations, in all-electron Hartree–Fock in PySCF (2 atoms): 16 s on 16 vCPUs (AMD EPYC).", "all-electron r²SCAN single points without spin in PySCF, of the pair and its atoms (2 atoms): 33 s on 16 vCPUs (Intel Xeon)."]}